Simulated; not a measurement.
{"formula": "K3CuZn2F9", "space_group": "C2/m", "property": "electric field gradients and quadrupole couplings", "method": {"name": "r²SCAN+U (U = 3 eV on Cu)", "program": "dft", "known_error": "In our tests on 74 crystals, none a known magnet or with a U, 83 quadrupole couplings lay typically 10% from the measured ones, but small ones can be far off, and in four salts with nearly degenerate d orbitals Fe's Mössbauer splittings were mostly 1.6 to 3 times too large."}, "notes": ["The gradients are for atoms at rest. Vzz is the tensor's principal value of largest size. A coupling is the size of eQVzz/h, for the isotope's tabulated quadrupole moment Q (Stone, IAEA, INDC(NDS)-0833, 2021). A site's number counts its element's sites in the structure's order.", "The gradients are those of the magnetic state, whose order, uneven filling of the orbitals or slight distortion can give a site a gradient or an asymmetry that the structure's symmetry forbids. Where it makes a site's atoms differ, the largest is given. An NQR line leaves out the hyperfine field of that order, which would split it.", "The remaining notes are on the crystal's structure and ground state.", "In our tests on five chlorides and bromides, the gap in r²SCAN with a U was up to 1.5 eV too narrow. We have tested no fluoride, whose gap may be several eV too narrow.", "r²SCAN+U can choose the wrong magnetic order, or give one to a crystal that really has none.", "With a U, an order of the d orbitals can distort a crystal far more than it really does."], "caution": "The crystal's structure or ground state is in some doubt; see the notes after the results.", "structure": {"cell": {"a": 9.839, "b": 5.754, "c": 7.002, "beta": 91.27}, "sites": [["K", "2a", 0, 0, 0], ["K", "4i", 0.3361, 0, 0.3338], ["Cu", "2c", 0, 0, 0.5], ["Zn", "4i", 0.3312, 0, 0.8332], ["F", "2b", 0, 0.5, 0], ["F", "4e", 0.25, 0.25, 0], ["F", "4i", 0.1539, 0, 0.6689], ["F", "8j", 0.0914, 0.254, 0.3346]], "relaxed_in": "r²SCAN+U (U = 3 eV on Cu)", "starting_structure": "a calculated one from the Alexandria database"}, "values": {"sites": {"K1": {"Vzz_1e21_V_per_m2": -0.27, "asymmetry": 0.03, "isotope": "39K", "quadrupole_coupling_size_MHz": 0.393, "highest_NQR_line_MHz": 0.197}, "K2": {"Vzz_1e21_V_per_m2": -0.26, "asymmetry": 0.53, "isotope": "39K", "quadrupole_coupling_size_MHz": 0.377, "highest_NQR_line_MHz": 0.197}, "Cu": {"Vzz_1e21_V_per_m2": 29.5, "asymmetry": 0.02, "Vzz_axis": "towards a neighbouring F", "isotope": "63Cu", "quadrupole_coupling_size_MHz": 157, "highest_NQR_line_MHz": 78.3}, "Zn": {"Vzz_1e21_V_per_m2": 1.44, "asymmetry": 0.08, "isotope": "67Zn", "quadrupole_coupling_size_MHz": 4.24, "highest_NQR_line_MHz": 1.27}, "F1": {"Vzz_1e21_V_per_m2": 9.27, "asymmetry": 0.0}, "F2": {"Vzz_1e21_V_per_m2": 9.46, "asymmetry": 0.01}, "F3": {"Vzz_1e21_V_per_m2": 12.0, "asymmetry": 0.0}, "F4": {"Vzz_1e21_V_per_m2": 9.16, "asymmetry": 0.01}}}, "ground_state": {"method": "r²SCAN+U", "program": "dft", "energy_above_hull_meV_per_atom": 7, "magnetic_order": "antiferromagnetic"}, "notes_on_the_results": {"notes": ["By Löwdin's projections, Cu's d orbitals hold 9.15 electrons, and dxy + dx²−y² − (dxz + dyz)/2 − dz² is +0.81, with z along the axis of Vzz. These counts move charge from anions to cations, so they compare only between sites with like neighbours, and to about 0.03 electron. A positive imbalance makes Vzz more positive, but uneven p orbitals, which aren't counted, often outweigh it.", "The remaining notes are on the crystal's structure and ground state.", "The crystal's relaxation began in space group P-3m1 with 15 atoms in the primitive cell, and didn't keep that symmetry.", "The electrons with a U may settle in several states, and this is the lowest that a search found in this cell."]}, "run_times": {"this_property": ["r²SCAN+U single point with electric field gradients (30 atoms, 96 k-points, spin-polarised): 64 s on 16 vCPUs (Intel Xeon).", "r²SCAN+U single point (30 atoms, 96 k-points, spin-polarised): 73 s on 16 vCPUs (Intel Xeon).", "Together these used 37 vCPU-minutes."]}}